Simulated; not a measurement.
{"formula": "CuSeO3·2H2O", "space_group": "P2_12_12_1", "property": "band gap", "method": {"name": "HSE06, without phonons or spin–orbit coupling", "program": "dft", "known_error": "In our tests on nine magnetic oxides of copper, HSE06's gap was always wider than the measured one, by 1.4 eV on average."}, "notes": ["Excitations within a partly filled d shell can absorb light far below this gap.", "Coordinates of k are in the reciprocal axes of the conventional cell.", "The remaining notes are on the crystal's structure and ground state.", "r²SCAN can choose the wrong magnetic order, or give one to a crystal that really has none."], "structure": {"cell": {"a": 6.606, "b": 7.365, "c": 9.174}, "sites": [["Cu", "4a", 0.2277, 0.0381, 0.4029], ["H", "4a", -0.0105, 0.9491, 0.1576], ["H", "4a", 0.0694, 0.6477, 0.3189], ["H", "4a", 0.1213, 0.3159, 0.5563], ["H", "4a", 0.1901, 0.6238, 0.9592], ["Se", "4a", 0.0224, 0.791, 0.6403], ["O", "4a", 0.002, 0.9793, 0.5315], ["O", "4a", 0.0191, 0.8915, 0.8096], ["O", "4a", 0.046, 0.064, 0.1901], ["O", "4a", 0.1884, 0.2959, 0.4603], ["O", "4a", 0.2228, 0.2177, 0.8618]], "relaxed_in": "r²SCAN", "starting_structure": "a measured one from the Crystallography Open Database"}, "values": {"band_gap_eV": 4.15, "gap_type": "indirect, but nearly direct", "valence_top_at": "zone-boundary point k = (0.5, 0.5, 0)", "conduction_bottom_at": "zone-boundary point k = (0.5, 0, 0)", "least_direct_gap_eV": 4.17, "least_direct_gap_at": "zone-boundary point k = (0.5, 0.5, 0)", "sizes_of_the_largest_moments_within_atomic_spheres_μB": {"Cu": 0.77}}, "ground_state": {"method": "r²SCAN", "program": "dft", "energy_above_hull_meV_per_atom": 0, "band_gap_eV": 1.76, "magnetic_order": "antiferromagnetic"}, "run_times": {"this_property": ["HSE06 single point with band energies (44 atoms, 24 k-points, bands at 8 k-points, spin-polarised): 2.8 min on 16 vCPUs (AMD EPYC)."]}}